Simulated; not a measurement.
{"formula": "WRu3", "space_group": "P6_3/mmc", "property": "plasma frequency and Fermi velocity", "method": {"name": "r²SCAN", "program": "The DFT code and BoltzTraP2 26.3.1", "known_error": "In our tests on 28 metals, its plasma frequencies missed the measured ones by 13% in the median and were mostly too high, most of all in the magnets Fe and FeSn, at 1.7 and 2.6 times the measured."}, "notes": ["BoltzTraP2 interpolated the bands from 152 irreducible k-points. The sums over the Fermi surface are at 300 K, without spin–orbit coupling. The plasma frequency is Drude's, unscreened. All electrons are taken to have one mean free path λ, which isn't calculated. Correlations that make electrons heavier are left out."], "values": {"plasma_frequency_eV": 5.35, "rms_fermi_velocity_1e5_m_per_s": 3.92, "resistivity_times_mean_free_path_1e-16_ohm_m2": 7.34, "lowest_plasma_frequency_eV": 4.73, "highest_plasma_frequency_eV": 6.41, "resistivity_times_mean_free_path_along_best_axis_1e-16_ohm_m2": 4.96, "resistivity_times_mean_free_path_along_worst_axis_1e-16_ohm_m2": 9.66}, "structure": {"cell": {"a": 5.468, "c": 4.338}, "sites": [["W", "2c", "1/3", "2/3", 0.25], ["Ru", "6h", 0.8333, 0.6666, 0.25]], "relaxed_in": "r²SCAN", "starting_structure": "a calculated one from the Materials Project"}, "ground_state": {"method": "r²SCAN", "program": "dft", "energy_above_hull_meV_per_atom": 0, "magnetic_order": "none"}, "notes_on_the_results": {"notes": ["The plasma frequency is 4.73 eV in the ab plane and 6.41 along c, with a root mean square of 5.35.", "The resistivity times λ is 9.66 × 10⁻¹⁶ Ω m² in the ab plane and 4.96 along c, with a harmonic mean of 7.34."]}, "run_times": {"this_property": ["r²SCAN single point with band energies, 3 runs (8 atoms, 441 k-points): from 7 s (bands at 72 k-points) to 17 s (bands at 320 k-points) on 4 vCPUs (AMD EPYC), summing to 33 s.", "BoltzTraP2, band interpolation and Boltzmann transport, 2 runs (8 atoms, 10 bands): 10 s (152 irreducible k-points) and 11 s (72 irreducible k-points) on 4 vCPUs (Intel Xeon).", "Together these used 3.6 vCPU-minutes."]}}